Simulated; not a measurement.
{"material": "amorphous SiO₂/largely crystalline HfO₂ with an oxide layer of 75% Sc and 25% P", "family": "dipole layers between amorphous silica and largely crystalline hafnia", "design": {"dopant": "P", "codopant": "Sc", "share": 75}, "added_cations_1e14_per_cm2": {"P": 1.81, "Sc": 5.44}, "method": "Learned potentials made this structure. NEP89 quenched the two films, and PET-MAD relaxed them, and then, with every mass set to 25 u, melted the middle of the stack at 5000 K, held it at 3200 K for 4.5 ps, cooled it to 1400 K in 9 ps and then to 100 K, and relaxed it. r²SCAN at 500 eV (PAW, Γ point, dipole correction) then relaxed it for up to 12 steps, towards 0.12 eV/Å. Atoms tagged 0 stayed where the potentials put them, and those tagged 2 moved as one body. The undoped stacks' and crystalline oxides' values were calculated beforehand in the DFT code, with the same PAW files. A threshold shift is the vacuum step of a blank, which is the same stack with a layer of HfO₂, less this stack's. In trials with P alone, no chain of bonds joined the silica to the hafnia in 3 of 16 cells. The shift of such a cell is that of two separate faces with the oxide between them, and not of a bonded gate stack.", "check_against_measurements": "This method missed its check: for six elements, differences between mean shifts were 0.32 V off, where 0.25 was allowed and predicting no change gives 0.44. That supports a large change's direction, and not its size. The other quantities are unchecked. No measured shift was compared for P. Measured with Sc alone, in other stacks: −0.05 V for a whole film of its oxide, with fixed charge taken out (Adachi et al., ECS Transactions 11(4), 157, 2007).", "limits": "There is no silicon channel, gate metal or fixed charge, and the layer was put at the interface by hand. The potentials have no explicit long-range electrostatics. PET-MAD's energies favour large dipoles more than r²SCAN's do, so it probably exaggerates differences between layers. The slab's free faces can set its gap. The melt's height is fixed by an assumed volume for each oxide, which the added thickness mostly repeats.", "note": "This is one small glass. Its step scatters from glass to glass by 0.6 to 1.2 V, depending on the layer, so only the mean of many is a prediction. A state's shares are as the DFT code divides it among the atoms, and another division would give other shares.", "zero_of_the_shifts": "The blank only adds HfO₂ to HfO₂, which should shift nothing, yet its vacuum step lies 0.26 ± 0.05 V from that of the stack with no layer, for an unknown cause. So the zero of these shifts is unsure by about that much, and those from the blank were mostly more negative than the measured ones. This layer's mean shift is negative from the blank and positive from the stack with no layer, so the calculation doesn't show which way it moves a threshold.", "threshold_shift_of_all_cells_V": {"mean": -0.219, "standard_error": 0.077, "cells": 128, "mean_from_the_stack_with_no_layer": 0.046}, "r2SCAN": {"vacuum_step_hafnia_less_silica_eV": -0.942, "slab_gap_eV": 4.45, "highest_filled_state_shares": {"O": 0.95, "Si": 0.0, "Hf": 0.05, "Sc": 0.0, "P": 0.0}, "lowest_empty_state_shares": {"O": 0.39, "Si": 0.0, "Hf": 0.52, "Sc": 0.09, "P": 0.0}, "threshold_shift_V": -0.646, "largest_force_left_eV_per_angstrom": 0.083, "dopants": {"P": {"effective_coordination_number": 3.9, "oxygen_bond_angstrom": 1.537, "share_of_its_oxygens_on_Si": 0.5, "share_of_its_oxygens_on_Hf": 0.12}, "Sc": {"effective_coordination_number": 4.94, "oxygen_bond_angstrom": 2.082, "share_of_its_oxygens_on_Si": 0.33, "share_of_its_oxygens_on_Hf": 0.54}}, "Si_O_Si_bridges": 41, "oxygens_on_one_Si": 14, "O_O_bonds": 0}, "structure_from_the_learned_potentials": {"cell_angstrom": [10.5, 10.5, 29.0], "elements": "O Si O O Si O O O O O O O Si Si O O Si Si O O Si O O O O O O Si Si O Si Si O Si Si Si O Si O O O Si Si O O O O O Si Si O O Si Si O O O O O O Si O O O O Si O O O O Si O O O O Hf O O Hf O O O O O O O Hf O O O O O O Hf O O O O Hf O O O Hf Hf O O Hf Hf O O O O O O O O Hf O Hf O Hf Hf O Hf O Hf O Hf O Hf Hf O Hf O O Hf O Hf Hf O O Hf O Hf Sc O Sc O P O O O Sc O O P Sc O O Sc O O O O Sc O", "tags": "1110101000100111000001001001111110110001010111110001001000010100101100101222221122111122212121221122121111222111111212221222212121112121222112111111111111111111111111", "positions_angstrom": [[5.435, 4.487, 9.705], [0.637, 8.5, 10.904], [0.966, 2.265, 11.224], [10.174, 3.996, 5.198], [8.636, 2.884, 10.553], [6.128, 1.006, 5.676], [5.742, 0.953, 10.285], [4.032, 7.667, 8.299], [0.287, 7.834, 7.514], [8.171, 8.088, 7.864], [4.86, 10.402, 12.698], [9.475, 1.37, 5.589], [5.433, 10.312, 6.57], [3.828, 4.352, 9.508], [9.881, 8.475, 9.84], [9.803, 8.914, 14.062], [9.619, 8.668, 8.264], [2.504, 10.096, 6.832], [2.319, 4.42, 5.577], [2.261, 8.677, 6.03], [0.765, 8.012, 5.97], [7.08, 7.074, 9.91], [1.303, 0.606, 6.459], [10.314, 9.224, 5.359], [8.247, 7.54, 12.334], [5.412, 8.695, 6.253], [7.575, 3.194, 5.5], [3.532, 0.45, 13.424], [5.311, 10.131, 11.153], [0.348, 7.439, 12.133], [6.95, 7.513, 11.43], [0.459, 2.656, 15.465], [9.788, 3.834, 9.804], [4.936, 7.294, 6.995], [6.111, 4.693, 11.206], [3.631, 4.998, 12.214], [6.409, 2.52, 7.802], [6.594, 1.3, 8.864], [6.242, 6.45, 7.442], [3.758, 1.391, 14.716], [8.523, 5.543, 8.422], [9.592, 7.528, 13.189], [10.264, 0.127, 6.243], [3.325, 5.459, 10.651], [2.455, 3.862, 12.465], [4.143, 9.325, 10.397], [7.524, 3.989, 11.096], [6.083, 6.202, 11.883], [9.132, 2.937, 5.907], [0.816, 5.0, 5.83], [6.099, 10.469, 8.053], [3.668, 6.168, 13.335], [6.217, 2.586, 6.177], [9.75, 4.507, 8.296], [2.478, 9.867, 14.044], [9.269, 3.171, 7.511], [0.504, 5.069, 7.428], [4.152, 6.164, 6.119], [0.719, 6.55, 5.266], [6.477, 9.042, 11.404], [3.755, 4.588, 6.349], [4.976, 4.066, 12.22], [2.544, 9.824, 8.424], [3.454, 4.271, 7.913], [0.72, 9.962, 11.51], [7.463, 6.754, 8.435], [9.62, 3.588, 15.544], [9.008, 2.049, 11.861], [3.888, 0.28, 6.429], [4.923, 3.544, 5.851], [3.183, 8.643, 9.319], [9.679, 10.195, 7.706], [9.213, 0.819, 20.164], [2.854, 2.472, 21.782], [0.129, 2.464, 21.977], [4.258, 7.713, 22.272], [2.887, 0.715, 23.733], [8.138, 0.716, 23.733], [8.405, 5.929, 19.626], [5.655, 2.555, 18.945], [0.122, 5.96, 21.981], [8.132, 4.214, 23.748], [0.466, 1.516, 16.703], [9.273, 9.687, 17.982], [0.682, 1.588, 14.254], [4.393, 4.92, 15.388], [9.505, 4.211, 22.272], [2.882, 4.212, 23.742], [0.448, 0.709, 23.792], [4.936, 6.246, 18.014], [2.846, 5.958, 21.785], [8.404, 0.804, 15.355], [8.096, 5.958, 21.786], [5.708, 4.31, 17.712], [8.105, 2.474, 21.786], [0.129, 9.458, 21.973], [3.66, 3.932, 17.805], [4.218, 7.744, 20.216], [1.596, 2.463, 23.364], [8.135, 7.711, 23.737], [10.176, 7.723, 16.3], [5.694, 7.718, 23.802], [5.864, 7.962, 17.153], [8.928, 6.004, 16.064], [3.058, 1.437, 12.166], [7.565, 7.503, 16.065], [4.258, 4.215, 22.272], [6.847, 2.466, 23.369], [5.375, 9.463, 21.98], [1.336, 2.346, 19.264], [1.831, 3.451, 15.626], [9.142, 4.117, 20.182], [7.072, 7.777, 18.881], [3.915, 4.285, 20.215], [8.583, 2.208, 18.018], [0.444, 7.712, 23.797], [7.956, 2.495, 16.16], [5.698, 0.715, 23.794], [9.51, 7.709, 22.269], [5.691, 4.214, 23.801], [8.053, 9.404, 19.612], [4.264, 0.716, 22.268], [2.883, 7.711, 23.739], [6.842, 5.964, 23.372], [5.38, 2.467, 21.979], [5.406, 0.669, 17.907], [5.372, 5.966, 21.986], [3.044, 9.324, 19.561], [2.853, 9.462, 21.784], [3.482, 6.105, 19.429], [0.04, 1.03, 18.639], [3.459, 1.365, 17.404], [1.595, 9.459, 23.364], [4.41, 9.297, 18.026], [8.105, 9.462, 21.785], [3.259, 2.54, 19.355], [0.441, 4.21, 23.798], [9.515, 0.711, 22.267], [6.845, 9.463, 23.366], [3.942, 0.652, 19.98], [6.761, 0.44, 19.457], [1.591, 5.958, 23.368], [9.412, 7.777, 20.108], [7.623, 2.562, 19.758], [3.688, 3.051, 15.93], [8.01, 1.762, 9.511], [0.261, 8.097, 18.178], [6.594, 9.865, 16.839], [3.83, 6.281, 14.942], [7.357, 4.644, 16.484], [5.907, 2.413, 16.482], [1.97, 7.954, 10.129], [8.601, 9.405, 15.954], [4.806, 7.381, 15.365], [2.024, 7.339, 18.897], [2.368, 2.626, 11.49], [10.449, 0.954, 12.499], [1.183, 9.929, 19.133], [9.628, 6.261, 14.184], [1.216, 8.252, 15.011], [1.585, 9.311, 16.576], [2.416, 6.628, 15.381], [6.88, 4.617, 19.294], [9.532, 6.043, 18.013], [2.162, 0.502, 15.89], [3.161, 2.962, 10.176]]}, "structure_after_r2SCAN": {"cell_angstrom": [10.5, 10.5, 29.0], "elements": "O Si O O Si O O O O O O O Si Si O O Si Si O O Si O O O O O O Si Si O Si Si O Si Si Si O Si O O O Si Si O O O O O Si Si O O Si Si O O O O O O Si O O O O Si O O O O Si O O O O Hf O O Hf O O O O O O O Hf O O O O O O Hf O O O O Hf O O O Hf Hf O O Hf Hf O O O O O O O O Hf O Hf O Hf Hf O Hf O Hf O Hf O Hf Hf O Hf O O Hf O Hf Hf O O Hf O Hf Sc O Sc O P O O O Sc O O P Sc O O Sc O O O O Sc O", "tags": "1110101000100111000001001001111110110001010111110001001000010100101100101222221122111122212121221122121111222111111212221222212121112121222112111111111111111111111111", "positions_angstrom": [[5.444, 4.505, 9.705], [0.7, 8.516, 10.83], [0.983, 2.204, 11.119], [10.174, 3.996, 5.198], [8.644, 2.883, 10.546], [6.128, 1.006, 5.676], [5.758, 0.955, 10.278], [4.032, 7.667, 8.299], [0.287, 7.834, 7.514], [8.171, 8.088, 7.864], [4.933, 10.379, 12.657], [9.475, 1.37, 5.589], [5.433, 10.312, 6.57], [3.842, 4.344, 9.491], [9.893, 8.486, 9.833], [9.89, 8.992, 13.876], [9.619, 8.668, 8.264], [2.504, 10.096, 6.832], [2.319, 4.42, 5.577], [2.261, 8.677, 6.03], [0.765, 8.012, 5.97], [7.026, 7.04, 9.898], [1.303, 0.606, 6.459], [10.314, 9.224, 5.359], [8.325, 7.501, 12.258], [5.412, 8.695, 6.253], [7.575, 3.194, 5.5], [3.589, 0.457, 13.314], [5.37, 10.108, 11.119], [0.441, 7.447, 12.039], [6.987, 7.496, 11.417], [0.654, 2.742, 15.24], [9.789, 3.849, 9.807], [4.936, 7.294, 6.995], [6.12, 4.701, 11.21], [3.598, 4.969, 12.167], [6.409, 2.52, 7.802], [6.594, 1.3, 8.864], [6.242, 6.45, 7.442], [3.849, 1.416, 14.579], [8.523, 5.543, 8.422], [9.689, 7.568, 13.072], [10.264, 0.127, 6.243], [3.302, 5.44, 10.614], [2.45, 3.804, 12.399], [4.195, 9.302, 10.375], [7.52, 3.967, 11.106], [6.133, 6.196, 11.918], [9.132, 2.937, 5.907], [0.816, 5.0, 5.83], [6.099, 10.469, 8.053], [3.643, 6.183, 13.239], [6.217, 2.586, 6.177], [9.75, 4.507, 8.296], [2.552, 9.872, 13.944], [9.269, 3.171, 7.511], [0.504, 5.069, 7.428], [4.152, 6.164, 6.119], [0.719, 6.55, 5.266], [6.557, 9.04, 11.363], [3.755, 4.588, 6.349], [4.966, 4.072, 12.2], [2.544, 9.824, 8.424], [3.454, 4.271, 7.913], [0.836, 9.976, 11.412], [7.463, 6.754, 8.435], [9.799, 3.651, 15.331], [9.031, 2.039, 11.843], [3.888, 0.28, 6.429], [4.923, 3.544, 5.851], [3.208, 8.649, 9.304], [9.679, 10.195, 7.706], [9.417, 0.96, 19.939], [3.099, 2.612, 21.538], [0.373, 2.604, 21.733], [4.503, 7.853, 22.029], [3.131, 0.855, 23.49], [8.383, 0.856, 23.49], [8.612, 6.045, 19.399], [5.843, 2.676, 18.737], [0.367, 6.1, 21.738], [8.377, 4.355, 23.504], [0.678, 1.61, 16.488], [9.467, 9.839, 17.766], [0.852, 1.672, 14.038], [4.572, 5.008, 15.242], [9.75, 4.351, 22.029], [3.127, 4.352, 23.499], [0.692, 0.849, 23.548], [5.123, 6.354, 17.809], [3.09, 6.098, 21.541], [8.61, 0.891, 15.12], [8.34, 6.098, 21.543], [5.879, 4.409, 17.494], [8.35, 2.614, 21.543], [0.373, 9.599, 21.73], [3.836, 4.018, 17.588], [4.437, 7.873, 19.975], [1.84, 2.603, 23.121], [8.38, 7.851, 23.494], [10.28, 7.856, 16.128], [5.938, 7.858, 23.558], [6.018, 8.067, 16.956], [9.053, 6.084, 15.901], [3.118, 1.397, 12.04], [7.697, 7.581, 15.871], [4.503, 4.355, 22.028], [7.092, 2.606, 23.126], [5.619, 9.603, 21.737], [1.531, 2.514, 19.04], [2.002, 3.57, 15.401], [9.371, 4.25, 19.949], [7.27, 7.898, 18.666], [4.155, 4.426, 19.973], [8.761, 2.323, 17.778], [0.688, 7.852, 23.553], [8.131, 2.578, 15.912], [5.943, 0.855, 23.551], [9.755, 7.849, 22.026], [5.936, 4.355, 23.557], [8.254, 9.531, 19.379], [4.509, 0.856, 22.025], [3.128, 7.851, 23.496], [7.087, 6.104, 23.129], [5.624, 2.607, 21.736], [5.605, 0.794, 17.708], [5.616, 6.106, 21.742], [3.237, 9.452, 19.344], [3.097, 9.602, 21.54], [3.655, 6.24, 19.226], [0.234, 1.197, 18.431], [3.629, 1.469, 17.231], [1.839, 9.599, 23.121], [4.589, 9.422, 17.793], [8.349, 9.602, 21.541], [3.458, 2.664, 19.155], [0.685, 4.35, 23.555], [9.76, 0.851, 22.023], [7.09, 9.603, 23.123], [4.167, 0.772, 19.755], [6.97, 0.567, 19.24], [1.836, 6.099, 23.125], [9.634, 7.916, 19.857], [7.828, 2.694, 19.526], [3.843, 3.126, 15.734], [8.017, 1.761, 9.5], [0.464, 8.271, 17.971], [6.798, 9.964, 16.657], [3.946, 6.346, 14.823], [7.504, 4.717, 16.235], [6.075, 2.478, 16.279], [2.004, 7.918, 10.066], [8.742, 9.499, 15.775], [4.928, 7.469, 15.158], [2.208, 7.512, 18.738], [2.374, 2.576, 11.408], [10.455, 0.894, 12.448], [1.389, 10.112, 18.917], [9.819, 6.316, 14.07], [1.339, 8.286, 14.862], [1.741, 9.323, 16.447], [2.562, 6.694, 15.345], [7.11, 4.729, 19.038], [9.726, 6.094, 17.794], [2.346, 0.53, 15.809], [3.186, 2.941, 10.115]]}, "run_times": ["melt and quench of 2 cells with the learned potential PET-MAD, 64 runs (166 atoms): 2,189 to 5,757 s each on 4 vCPUs (AMD EPYC, Intel Xeon).", "r²SCAN relaxation, 128 runs (166 atoms): 149 to 872 s each on 16 vCPUs (AMD EPYC, Intel Xeon).", "HSE06 single point, 4 runs (166 atoms): 520 to 951 s each on 16 vCPUs (AMD EPYC, Intel Xeon)."]}